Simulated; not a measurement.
{"formula": "Ba2ScTaS6", "space_group": "P2_1/c", "property": "infrared spectrum", "method": {"name": "r²SCAN, from the harmonic vibrations at Γ and the Born charges", "program": "dft", "known_error": "In our tests of r²SCAN on 200 measured infrared and Raman lines of 41 crystals, half of the frequencies were within 1.6% and nine in ten within 7%, soft ones worst, but no intensity was compared with a measurement."}, "notes": ["By symmetry, the optical modes are 12Ag + 12Bg, seen in Raman spectra alone; and 17Au + 16Bu, seen in infrared spectra alone.", "Only a few kinds of bond are examined in naming a mode's motion, so it may also stretch others.", "The lines are at their harmonic, transverse frequencies. Stability away from Γ wasn't calculated. Intensities are areas, averaged over directions and for a mole of the formula as it's written. A relative one has the largest as 100, and is null where symmetry forbids the line. Brackets give the direction of the field that is absorbed. Only the main shares of the kinetic energy are given.", "The values leave out spin–orbit coupling."], "caution": "Some of these results are doubtful; see the notes after them.", "values": {"infrared_active_lines": 33, "strongest_line_cm-1": 115, "its_intensity_km_per_mol": 1819, "total_intensity_km_per_mol": 12673, "highest_polar_longitudinal_frequency_cm-1": 390, "lines": [{"frequency_cm-1": 39, "symmetry": "Bu (⊥ b)", "relative_intensity": 9, "raman_active": false, "kinetic_energy": "Ta 64%, Ba 19%"}, {"frequency_cm-1": 42, "symmetry": "Au (∥ b)", "relative_intensity": 0, "raman_active": false, "kinetic_energy": "Ta 67%, Ba 19%"}, {"frequency_cm-1": 51, "symmetry": "Au (∥ b)", "relative_intensity": 7, "raman_active": false, "kinetic_energy": "Ba 74%"}, {"frequency_cm-1": 51, "symmetry": "Ag", "relative_intensity": null, "raman_active": true, "kinetic_energy": "Ba 86%"}, {"frequency_cm-1": 57, "symmetry": "Bu (⊥ b)", "relative_intensity": 33, "raman_active": false, "kinetic_energy": "Ta 42%, Ba 40%"}, {"frequency_cm-1": 58, "symmetry": "Au (∥ b)", "relative_intensity": 5, "raman_active": false, "kinetic_energy": "Ta 73%"}, {"frequency_cm-1": 59, "symmetry": "Bu (⊥ b)", "relative_intensity": 34, "raman_active": false, "kinetic_energy": "Ba 43%, Ta 38%"}, {"frequency_cm-1": 60, "symmetry": "Bg", "relative_intensity": null, "raman_active": true, "kinetic_energy": "Ba 87%"}, {"frequency_cm-1": 67, "symmetry": "Au (∥ b)", "relative_intensity": 21, "raman_active": false, "kinetic_energy": "Ta 44%, Ba 38%"}, {"frequency_cm-1": 75, "symmetry": "Au (∥ b)", "relative_intensity": 14, "raman_active": false, "kinetic_energy": "Ba 64%"}, {"frequency_cm-1": 75, "symmetry": "Bg", "relative_intensity": null, "raman_active": true, "kinetic_energy": "Ba 51%, S 49%"}, {"frequency_cm-1": 76, "symmetry": "Bg", "relative_intensity": null, "raman_active": true, "kinetic_energy": "Ba 70%, S 30%"}, {"frequency_cm-1": 76, "symmetry": "Bu (⊥ b)", "relative_intensity": 11, "raman_active": false, "kinetic_energy": "Ba 40%, Ta 32%, Sc 16%"}, {"frequency_cm-1": 76, "symmetry": "Ag", "relative_intensity": null, "raman_active": true, "kinetic_energy": "Ba 79%, S 21%"}, {"frequency_cm-1": 78, "symmetry": "Ag", "relative_intensity": null, "raman_active": true, "kinetic_energy": "Ba 99%"}, {"frequency_cm-1": 86, "symmetry": "Bg", "relative_intensity": null, "raman_active": true, "kinetic_energy": "S 63%, Ba 37%"}, {"frequency_cm-1": 95, "symmetry": "Ag", "relative_intensity": null, "raman_active": true, "kinetic_energy": "S 78%, Ba 22%"}, {"frequency_cm-1": 108, "symmetry": "Au (∥ b)", "relative_intensity": 93, "raman_active": false, "kinetic_energy": "S 67%, Ba 32%"}, {"frequency_cm-1": 111, "symmetry": "Bu (⊥ b)", "relative_intensity": 91, "raman_active": false, "kinetic_energy": "S 73%, Ba 23%"}, {"frequency_cm-1": 111, "symmetry": "Bg", "relative_intensity": null, "raman_active": true, "kinetic_energy": "S 56%, Ba 44%"}, {"frequency_cm-1": 115, "symmetry": "Bu (⊥ b)", "relative_intensity": 100, "raman_active": false, "kinetic_energy": "S 66%, Ba 31%"}, {"frequency_cm-1": 122, "symmetry": "Au (∥ b)", "relative_intensity": 4, "raman_active": false, "kinetic_energy": "S 92%"}, {"frequency_cm-1": 132, "symmetry": "Bu (⊥ b)", "relative_intensity": 22, "raman_active": false, "kinetic_energy": "S 85%"}, {"frequency_cm-1": 134, "symmetry": "Ag", "relative_intensity": null, "raman_active": true, "kinetic_energy": "S 94%"}, {"frequency_cm-1": 139, "symmetry": "Au (∥ b)", "relative_intensity": 2, "raman_active": false, "kinetic_energy": "S 94%"}, {"frequency_cm-1": 141, "symmetry": "Bu (⊥ b)", "relative_intensity": 1, "raman_active": false, "kinetic_energy": "S 92%"}, {"frequency_cm-1": 151, "symmetry": "Ag", "relative_intensity": null, "raman_active": true, "kinetic_energy": "S 95%"}, {"frequency_cm-1": 153, "symmetry": "Au (∥ b)", "relative_intensity": 0, "raman_active": false, "kinetic_energy": "S 87%"}, {"frequency_cm-1": 158, "symmetry": "Bu (⊥ b)", "relative_intensity": 7, "raman_active": false, "kinetic_energy": "S 88%"}, {"frequency_cm-1": 163, "symmetry": "Bg", "relative_intensity": null, "raman_active": true, "kinetic_energy": "S 94%"}, {"frequency_cm-1": 166, "symmetry": "Au (∥ b)", "relative_intensity": 8, "raman_active": false, "kinetic_energy": "S 70%, Sc 26%"}, {"frequency_cm-1": 181, "symmetry": "Bu (⊥ b)", "relative_intensity": 0, "raman_active": false, "kinetic_energy": "S 96%"}, {"frequency_cm-1": 182, "symmetry": "Au (∥ b)", "relative_intensity": 0, "raman_active": false, "kinetic_energy": "S 70%, Sc 21%"}, {"frequency_cm-1": 191, "symmetry": "Ag", "relative_intensity": null, "raman_active": true, "kinetic_energy": "S 99%"}, {"frequency_cm-1": 201, "symmetry": "Bg", "relative_intensity": null, "raman_active": true, "kinetic_energy": "S 99%"}, {"frequency_cm-1": 218, "symmetry": "Bg", "relative_intensity": null, "raman_active": true, "kinetic_energy": "S 99%"}, {"frequency_cm-1": 222, "symmetry": "Ag", "relative_intensity": null, "raman_active": true, "kinetic_energy": "S 99%"}, {"frequency_cm-1": 227, "symmetry": "Ag", "relative_intensity": null, "raman_active": true, "kinetic_energy": "S 99%"}, {"frequency_cm-1": 227, "symmetry": "Au (∥ b)", "relative_intensity": 5, "raman_active": false, "kinetic_energy": "Sc 74%, Ta 21%", "motion": "stretches Sc–S"}, {"frequency_cm-1": 228, "symmetry": "Bu (⊥ b)", "relative_intensity": 6, "raman_active": false, "kinetic_energy": "Sc 74%, Ta 22%", "motion": "stretches Sc–S"}, {"frequency_cm-1": 229, "symmetry": "Bu (⊥ b)", "relative_intensity": 6, "raman_active": false, "kinetic_energy": "Sc 69%, Ta 22%"}, {"frequency_cm-1": 234, "symmetry": "Bu (⊥ b)", "relative_intensity": 2, "raman_active": false, "kinetic_energy": "Sc 69%, Ta 20%"}, {"frequency_cm-1": 234, "symmetry": "Bg", "relative_intensity": null, "raman_active": true, "kinetic_energy": "S 99%"}, {"frequency_cm-1": 235, "symmetry": "Au (∥ b)", "relative_intensity": 0, "raman_active": false, "kinetic_energy": "Sc 60%, S 20%, Ta 19%"}, {"frequency_cm-1": 253, "symmetry": "Au (∥ b)", "relative_intensity": 0, "raman_active": false, "kinetic_energy": "Sc 46%, S 37%, Ta 17%"}, {"frequency_cm-1": 274, "symmetry": "Ag", "relative_intensity": null, "raman_active": true, "kinetic_energy": "S 100%", "motion": "stretches Ta–S and Sc–S"}, {"frequency_cm-1": 276, "symmetry": "Bg", "relative_intensity": null, "raman_active": true, "kinetic_energy": "S 100%", "motion": "stretches Ta–S and Sc–S"}, {"frequency_cm-1": 289, "symmetry": "Bu (⊥ b)", "relative_intensity": 7, "raman_active": false, "kinetic_energy": "S 97%", "motion": "stretches Ta–S and Sc–S"}, {"frequency_cm-1": 291, "symmetry": "Au (∥ b)", "relative_intensity": 2, "raman_active": false, "kinetic_energy": "S 97%", "motion": "stretches Ta–S and Sc–S"}, {"frequency_cm-1": 293, "symmetry": "Ag", "relative_intensity": null, "raman_active": true, "kinetic_energy": "S 100%", "motion": "stretches Ta–S and Sc–S"}, {"frequency_cm-1": 296, "symmetry": "Au (∥ b)", "relative_intensity": 71, "raman_active": false, "kinetic_energy": "S 97%", "motion": "stretches Ta–S and Sc–S"}, {"frequency_cm-1": 298, "symmetry": "Au (∥ b)", "relative_intensity": 0, "raman_active": false, "kinetic_energy": "S 97%", "motion": "stretches Ta–S and Sc–S"}, {"frequency_cm-1": 303, "symmetry": "Bu (⊥ b)", "relative_intensity": 68, "raman_active": false, "kinetic_energy": "S 97%", "motion": "stretches Ta–S and Sc–S"}, {"frequency_cm-1": 305, "symmetry": "Bu (⊥ b)", "relative_intensity": 68, "raman_active": false, "kinetic_energy": "S 97%", "motion": "stretches Ta–S and Sc–S"}, {"frequency_cm-1": 384, "symmetry": "Bg", "relative_intensity": null, "raman_active": true, "kinetic_energy": "S 99%", "motion": "stretches Ta–S and Sc–S"}, {"frequency_cm-1": 417, "symmetry": "Bg", "relative_intensity": null, "raman_active": true, "kinetic_energy": "S 100%", "motion": "stretches Ta–S and Sc–S"}, {"frequency_cm-1": 433, "symmetry": "Ag", "relative_intensity": null, "raman_active": true, "kinetic_energy": "S 100%", "motion": "stretches Ta–S and Sc–S"}]}, "structure": {"cell": {"a": 6.964, "b": 6.979, "c": 12.07, "beta": 125.14}, "sites": [["Ba", "4e", 0.2567, 0.0372, 0.7497], ["Sc", "2a", 0, 0, 0], ["Ta", "2d", 0.5, 0, 0.5], ["S", "4e", 0.2014, 0.0016, 0.2559], ["S", "4e", 0.2531, 0.712, 0.0289], ["S", "4e", 0.3163, 0.2224, 0.0278]], "relaxed_in": "r²SCAN", "starting_structure": "a calculated one from the Open Quantum Materials Database"}, "ground_state": {"method": "r²SCAN", "program": "dft", "energy_above_hull_meV_per_atom": 19, "magnetic_order": "none"}, "notes_on_the_results": {"notes": ["The second strongest line, at 108 cm⁻¹, is 93% as strong as the strongest, so a small error could make them change places.", "The Born charges, as means over directions and each element's atoms, are 2.74 for Ba, 6.10 for Sc, 9.18 for Ta and −3.46 for S. A line's dipole needn't follow from the mean Born charges, since their principal values run from −6.18 to −2.00 for S.", "The remaining notes are on the crystal's structure and ground state.", "At its size, the gap in r²SCAN is typically 20 to 40% too narrow, by our tests, and can be under half the real one."]}, "run_times": {"this_property": ["r²SCAN DFPT Γ-point phonons, permittivity and Born charges with their ground state (20 atoms, 60 k-points, 120-point k-mesh for the density and further k-points of its own for the field's response): 5.4 min on 16 vCPUs (Intel Xeon).", "r²SCAN DFPT Γ-point phonons with their ground state (20 atoms, 200 k-points): 4.3 min on 16 vCPUs (Intel Xeon).", "Together these used 2.6 vCPU-hours."]}}